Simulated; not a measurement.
{"formula": "ZrMn2Ge2", "space_group": "I4/mmm", "property": "optical response and colour of a metal", "method": {"name": "r²SCAN", "program": "dft", "known_error": "In our tests on 21 metals, its reflectance near 633 nm missed the measured one by 4 percentage points in the median, but by 19 to 28 in copper, TiN and AuAl₂, and in an earlier test by 38 in VN."}, "notes": ["The spectrum is that of independent particles, without local fields or spin–orbit coupling. The free electrons' damping isn't calculated, but taken as 0.1 eV. The transitions between bands are smeared by 0.1 eV, and their lifetimes, which would smooth peaks and dips, are left out.", "A reflectance is a flat surface's at normal incidence, and the colour is that of its mirror reflection in daylight. They and ε are means over polarisations. The film is free-standing and has that mean ε, and the sunlight is AM1.5G. The sphere is far smaller than the wavelength, and a value for a range is a mean over photon energy.", "These are the figures of the magnetic order that is given, and can change much with that order. The plasma energy and colour can be far off if the moments are false.", "The lowest plasmon is taken as the first energy at which ε₁ rises through zero with an ε₂ under 2, or under 5 if that zero is sharp. The strongest peak of energy loss can lie far higher. Over 8 eV ε₁ often grazes zero, so the plasmon can be many eV wide, and another zero could have counted. Its energy hasn't been tested against measurement.", "The remaining notes are on the crystal's structure and ground state.", "r²SCAN can give a metal moments that are too large, or that the real one lacks, and can choose the wrong order."], "structure": {"cell": {"a": 3.778, "c": 10.968}, "sites": [["Zr", "2a", 0, 0, 0], ["Mn", "4d", 0, 0.5, 0.25], ["Ge", "4e", 0, 0, 0.3893]], "relaxed_in": "r²SCAN", "starting_structure": "a calculated one from the Open Quantum Materials Database"}, "values": {"unscreened_plasma_energy_of_free_electrons_eV": 4.02, "least_unscreened_plasma_energy_over_polarisations_eV": 3.73, "polarisation_of_plasmon_and_onset": "along c", "lowest_plasmon_eV": 17.68, "interband_onset_eV": null, "reflectance_percent": {"450 nm": 45, "550 nm": 50, "633 nm": 51, "650 nm": 51}, "permittivity_at_633_nm": {"ε1": 2.4, "ε2": 19}, "interband_ε2": {"0.5 eV": 46, "0.75 eV": 39, "1 eV": 26, "1.25 eV": 23, "1.5 eV": 21, "2 eV": 19, "3 eV": 12, "5 eV": 10}, "colour_CIELAB": {"L*": 76, "a*": 0, "b*": 5, "C*": 5}, "sunlight_absorbed_by_an_opaque_piece_percent": 46, "daylight_through_a_10_nm_film_percent": 26, "width_of_hyperbolic_range_eV": 0.0, "absorption_of_a_small_sphere_in_water_um2_per_um3": {"400 to 700 nm": 16, "700 to 1350 nm": 5.8}, "mean_interband_ε2_from_800_to_2500_nm": 30}, "ground_state": {"method": "r²SCAN", "program": "dft", "energy_above_hull_meV_per_atom": 69, "magnetic_order": "ferromagnetic"}, "notes_on_the_results": {"notes": ["The free electrons' plasma energy is 4.02 eV (3.7 across c and 4.5 along c). The plasmon is given for light polarised along c, where the crystal conducts best. That polarisation's ε₁ first rises through zero at 1.80 eV, but with an ε₂ of 18 that is too damped to count as a plasmon. The lowest zero that is sharp, or has little loss, is the plasmon at 17.68 eV.", "Up to 8 eV, the mean ε₂ of the transitions between bands has a local peak of 11 at 5.6 eV. For light polarised along c, the ε₂ of the transitions between bands is already over 1 at 0.3 eV, the lowest energy that is looked at, so no onset is given. A clear window, in which it stays under 1 just above the plasmon, is looked for only where the plasmon lies under 5 eV.", "The absorption of a small sphere of it in water has no strong, clear peak between 0.5 and 5 eV, but rises to 40 μm² per μm³ by 5 eV. The sphere's plasmon needs ε₁ near −3.5 and a small ε₂.", "From 0.94 eV to 1.80 eV, ε₁ is negative for one polarisation and positive for another, and that is the widest of several such stretches. But to count as hyperbolic it has to be larger in size than ε₂ in both, and no such range is 0.05 eV wide. Within that stretch it comes nearest at 1.28 eV, where ε is 5.5 + 24i across c and −6.9 + 24i along c."]}, "run_times": {"this_property": ["r²SCAN single point with independent-particle optics (5 atoms, 1,176 k-points, 78 bands, k·p interpolation between the k-points, spin-polarised): 94 s on 4 vCPUs (AMD EPYC)."]}}